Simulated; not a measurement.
{"formula": "NiIrSe4", "space_group": "C2/m", "property": "relaxed structure and formation energy", "method": {"name": "r²SCAN+rVV10", "program": "dft", "known_error": "On layered crystals in our tests, it missed measured formation enthalpies by 0.08 eV per atom and volumes by 1.9% on average. Its competing phases and elements may have used any of our builds. Put on one zero, their energies agreed within 0.13 meV per atom in nine of ten, but about one magnetic run in fifty ended in another state."}, "notes": ["A learned potential took the relaxation's first steps, and DFT finished it. No distortion of lower symmetry was looked for, except any that an order of spins or orbitals brings, so the crystal may be unstable against one.", "The values with spin–orbit coupling rest on a further run, with no atom moved. All the others leave it out.", "The hull is built from a list of measured and predicted phases of these elements, in the same method. Most of those were relaxed by a learned potential and then loosely by DFT, which in a few left the potential's cell as it was.", "In our tests the cohesive energies of 22 transition metals missed by 0.4 eV per atom on average, and a compound carries its elements' errors in proportion.", "The states at the Fermi level are averaged over about 0.1 eV.", "A label such as Se1 counts that element's sites, in the structure's order.", "The formation energy is relative to ferromagnetic fcc Ni, fcc Ir and trigonal Se.", "Our list of phases has no other structure of this formula, so none was compared."], "values": {"formation_energy_eV_per_atom": -0.341, "energy_above_hull_meV_per_atom": 39, "cohesive_energy_eV_per_atom": 4.23, "band_gap_eV": 0.0, "states_at_fermi_level_per_eV_per_atom": 0.32, "unenhanced_sommerfeld_coefficient_mJ_per_K2_per_mol_of_atoms": 0.75, "density_g_per_cm3": 8.22, "volume_Å3_per_atom": 19.07, "magnetic_order": "none", "formation_energy_with_spin_orbit_eV_per_atom": -0.343, "band_gap_with_spin_orbit_eV": 0.0, "states_at_fermi_level_with_spin_orbit_per_eV_per_atom": 0.35, "dimensions_of_bonding": 2, "is_polar": false, "nearest_neighbours_Å": {"Ni–Se": 2.4, "Ir–Se": 2.47}, "neighbours": {"Ni": "6 Se (4 at 2.40 and 2 at 2.41 Å) [NiSe₆ octahedron, angles 82 to 98°]", "Ir": "6 Se at 2.47 Å [IrSe₆ octahedron, angles 83 to 97°]", "Se1": "1 Ni at 2.41 Å and 2 Ir at 2.47 Å", "Se2": "2 Ni at 2.40 Å and 1 Ir at 2.47 Å"}, "shortest_distances_of_other_pairs_Å": {"Ni–Ir": 3.62, "Ni–Ni": 3.63, "Ir–Ir": 3.63}, "lowest_mixture_of_other_formulas": [{"formula": "IrSe2", "space_group": "Pnma", "share_of_atoms": 0.5, "formation_energy_eV_per_atom": -0.414, "structure_is_from": "the Materials Project"}, {"formula": "NiSe2", "space_group": "Pa-3", "share_of_atoms": 0.5, "formation_energy_eV_per_atom": -0.346, "structure_is_from": "the Materials Project"}], "energy_above_that_mixture_meV_per_atom": 39}, "structure": {"cell": {"a": 11.828, "b": 3.63, "c": 6.268, "beta": 121.74}, "sites": [["Ni", "2a", 0, 0, 0], ["Ir", "2d", 0, 0.5, 0.5], ["Se", "4i", 0.1265, 0, 0.7981], ["Se", "4i", 0.3785, 0, 0.7217]], "relaxed_in": "r²SCAN+rVV10", "before_relaxation": {"source": "a calculated one from the Alexandria database", "space_group": "C2/m", "cell": {"a": 11.943, "b": 3.684, "c": 6.349, "beta": 121.28}, "sites": [["Ni", "2a", 0, 0, 0], ["Ir", "2d", 0, 0.5, 0.5], ["Se", "4i", 0.1254, 0, 0.7937], ["Se", "4i", 0.3811, 0, 0.7267]]}}, "notes_on_the_results": {"notes": ["Through its 6 Se, Ni shares edges with 2 Ni and 4 Ir. Through its 6 Se, Ir shares edges with 4 Ni and 2 Ir.", "The strongest bonds, judged by their lengths, form layers, and the shortest contact between those is Se–Se at 3.23 Å.", "No lower state came from starting with parallel or opposed spins."]}, "run_times": {"relaxation_and_ground_state": ["The learned potential PET-OMat, first guess at the structure, which DFT may not use (6 atoms): 9 s on 4 vCPUs (AMD EPYC).", "r²SCAN+rVV10 single point, 3 runs (6 atoms): from 8 s (80 k-points, spin-polarised) to 15 s (384 k-points, light settings) on 4 vCPUs (AMD EPYC), summing to 37 s.", "r²SCAN+rVV10 single point, 7 runs (spin-polarised, light settings): from 6 s (6 atoms, 384 k-points) to 21 s (12 atoms, 192 k-points) on 16 vCPUs (AMD EPYC), summing to 95 s.", "r²SCAN+rVV10 relaxation, 2 runs (6 atoms): 9 s (300 k-points, 7 steps) and 25 s (864 k-points, 6 steps) on 16 vCPUs.", "r²SCAN+rVV10 single point with band energies (6 atoms, 384 k-points, bands at 539 k-points): 12 s on 16 vCPUs (AMD EPYC).", "r²SCAN+rVV10 single point with density of states (6 atoms, 192 k-points, 1,536-point k-mesh for the density of states): 7 s on 16 vCPUs (AMD EPYC).", "r²SCAN+rVV10+SOC single point with density of states (6 atoms, 192 k-points, 1,536-point k-mesh for the density of states): 31 s on 16 vCPUs (AMD EPYC).", "Together these used 51 vCPU-minutes."]}}